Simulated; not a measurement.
{"formula": "Cd2B2O5", "space_group": "P-1", "property": "point defect", "of": {"defect": "Er on Cd's site", "site": ["Cd", "2i", 0.2495, 0.7764, 0.6255]}, "method": {"name": "r²SCAN supercell at one k-point, searched from several starting structures in PBEsol, corrected for its size, and set against HSE06's band edges, with the 4f electrons of Er held in the core, as many as Er³⁺ has", "program": "VASP 6.6.1, with our DFT code for the band edges and the permittivity, and pydefect 0.10.1 for the correction", "known_error": "This sort of defect wasn't checked systematically, but donors' levels deeper than 0.1 eV were 0.4 eV from measured ones on average, and anion vacancies' 0.6 eV; any level at which the 4f shell of Er gains or loses an electron is missing, and so is any charge that needs one; formation energies were 0.5 eV off for Schottky and Frenkel pairs, nearly all in halides, and a like calculation of neutral oxygen vacancies was 0.8 eV off."}, "notes": ["Charges from +1 to −1 were calculated, in a supercell of 90 atoms whose images lie 9.5 Å apart. There, at one mean-value k-point, away from Γ, VASP relaxed twelve defect structures with PBEsol, and then, with r²SCAN, the best at each charge that the defect held. A relaxation stops, often at its first step in the second functional, once it is predicted to gain under 4 meV more in the first or 8 meV in the second, and that gain is counted. One that runs out of steps may have up to 50 meV left. The size correction (after Kumagai and Oba) uses a static permittivity of 7.3 to 11.0 by axis. Of two sites it is on the one that is lowest at a charge of +1, by 0.29 eV in PBEsol. Its other charges were started only there, and on another site its levels may differ.", "The remaining notes are on the crystal's structure and ground state.", "The gap in r²SCAN is typically 20 to 30% too narrow, by our tests."], "caution": "Some of these results are doubtful; see the notes after them.", "values": {"host_band_gap_eV": 4.36, "stable_charges": [1, 0], "transition_levels": [{"charges": "+1/0", "above_valence_band_eV": 4.28, "below_conduction_band_eV": 0.08, "kind": "shallow donor"}], "formation_energy_with_fermi_level_at_valence_band_top_eV": {"+1": -2.73, "0": 1.55, "-1": 6.32}, "formation_energy_with_fermi_level_in_mid_gap_eV": -0.56, "growth_for_these_energies": {"favours_the_defect": "most", "chemical_potentials_from_elements_at_0_K_eV": {"Er": -6.51, "Cd": 0.0}, "in_equilibrium_with": ["elemental Cd", "solid CdB₄O₇ from the Materials Project", "solid ErBO₃ from the Materials Project"]}}, "structure": {"cell": {"a": 3.45, "b": 6.372, "c": 9.965, "alpha": 105.72, "beta": 90.78, "gamma": 91.82}, "sites": [["Cd", "2i", 0.2257, 0.3473, 0.0924], ["Cd", "2i", 0.2495, 0.7764, 0.6255], ["B", "2i", 0.3227, 0.8745, 0.1813], ["B", "2i", 0.3284, 0.3274, 0.656], ["O", "2i", 0.2007, 0.0802, 0.1981], ["O", "2i", 0.2569, 0.2922, 0.5177], ["O", "2i", 0.2713, 0.705, 0.0645], ["O", "2i", 0.2737, 0.524, 0.7495], ["O", "2i", 0.4767, 0.1527, 0.6999]], "relaxed_in": "r²SCAN", "starting_structure": "a measured one from the Crystallography Open Database"}, "ground_state": {"method": "r²SCAN", "program": "our DFT code", "energy_above_hull_meV_per_atom": 0, "magnetic_order": "none"}, "notes_on_the_results": {"notes": ["Aligned by the mean electrostatic potential, HSE06's valence-band top lies 0.82 eV below r²SCAN's, and its conduction-band bottom 0.38 eV above r²SCAN's, whose gap is 3.16 eV with the supercell's settings. Unless it is said below, a deep level stays put while those edges move, so its depth changes by that edge's shift.", "The level (+1/0) is shallow: no deeper state of its electron was found by a search that began in PBEsol, and a hydrogen-like model with a calculated band mass of 0.44 free-electron masses binds it by roughly 0.076 eV. No negative state was found to be stable in the gap (though the crossing (+1/−1) lies only 0.17 eV inside the conduction band).", "At a charge of +1, it has 7 O at 2.16 to 2.60 Å, where Cd had 6 O at 2.20 to 2.54 Å.", "At a charge of −1 it or the atoms near it can rearrange, but the best such structure that was found misses being stable by 0.42 eV where it comes nearest: it has 7 O at 2.16 to 2.53 Å, where Cd had 6 O at 2.20 to 2.54 Å, and 2 Cd atoms have moved 0.9 to 1.1 Å off their sites.", "The 4f electrons of Er are held in the core, so any band edge, level or trapping that they would bring is left out. At a charge of −1 the extra electrons spread widely from each of the search's usual starting structures that settled in PBEsol, whose conduction band lies too low. So four distorted starting structures were relaxed again at a k-point where that band lies 0.98 eV higher. The lowest structure that kept those electrons localised was relaxed in r²SCAN at the usual k-point, and kept them there too.", "O₂ is taken as no richer than at 1000 K and 1 bar, and all else is at 0 K. With the Fermi level less than 2.73 eV above the valence-band top its energy is below zero, so it would form until it had pushed the Fermi level back.", "Only the nearest neighbours are listed, so longer bonds may be left out. HSE06 often makes so wide a gap too narrow, by a few tenths of an eV or, in the widest, by over 2 eV, so levels may lie further from one edge or both than is given, and one just inside the true gap may be missed. The edges' error also passes into the formation energies of charged states, and of those with a shallow or localised carrier."]}, "run_times": {"this_property": ["Our DFT code, r²SCAN single point (18 atoms, 48 k-points): 14 s on 4 vCPUs (Intel Xeon 6975P-C).", "Our DFT code, HSE06 single point with band energies (18 atoms, 30 k-points, bands at 1 k-point): 91 s on 16 vCPUs (Intel Xeon).", "Our DFT code, r²SCAN single point with band energies (18 atoms, 96 k-points, bands at 4 k-points): 32 s on 4 vCPUs (Intel Xeon 6975P-C).", "Our DFT code, r²SCAN DFPT Γ-point phonons, permittivity and Born charges with their ground state (18 atoms, 48 k-points, further k-points of its own for the field's response): 6 s on one H100 GPU.", "pydefect, finite-size charge corrections, 15 runs: 1 to 5 s each on 4 vCPUs, summing to 32 s.", "Its runs, timed or not, include those on the perfect crystal, and any on an element, but not those behind its hull of competing phases."]}}